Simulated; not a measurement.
{"formula": "NiZr2S4", "space_group": "C2/m", "property": "relaxed structure and formation energy", "method": {"name": "r²SCAN", "program": "dft", "known_error": "On magnetic metals in our tests, it missed measured formation enthalpies by 0.08 eV per atom and volumes by 2% on average. Its competing phases and elements may have used any of our builds. Put on one zero, their energies agreed within 0.13 meV per atom in nine of ten, but about one magnetic run in fifty ended in another state."}, "notes": ["A learned potential took the relaxation's first steps, and DFT finished it. No distortion of lower symmetry was looked for, except any that an order of spins or orbitals brings, so the crystal may be unstable against one.", "The hull is built from a list of measured and predicted phases of these elements, in the same method. Most of those were relaxed by a learned potential and then loosely by DFT, which in a few left the potential's cell as it was.", "In our tests the cohesive energies of 22 transition metals missed by 0.4 eV per atom on average, and a compound carries its elements' errors in proportion.", "The states at the Fermi level are averaged over about 0.1 eV.", "A label such as S1 counts that element's sites, in the structure's order.", "Without a U, r²SCAN can turn an insulating sulfide or selenide with moments into a metal, as r²SCAN did GaV₄S₈ in our tests, though most such metals had no gap in HSE06 either.", "r²SCAN can give a metal moments that are too large, or that the real one lacks, and can choose the wrong order."], "structure": {"cell": {"a": 13.118, "b": 3.578, "c": 6.212, "beta": 117.67}, "sites": [["Ni", "2a", 0, 0, 0], ["Zr", "4i", 0.2595, 0, 0.2569], ["S", "4i", 0.1158, 0, 0.7978], ["S", "4i", 0.3809, 0, 0.721]], "relaxed_in": "r²SCAN", "before_relaxation": {"source": "a calculated one from the Alexandria database", "space_group": "C2/m", "cell": {"a": 13.085, "b": 3.581, "c": 6.212, "beta": 117.61}, "sites": [["Ni", "2a", 0, 0, 0], ["Zr", "4i", 0.2586, 0, 0.2565], ["S", "4i", 0.1145, 0, 0.7965], ["S", "4i", 0.3826, 0, 0.7216]]}}, "values": {"formation_energy_eV_per_atom": -1.481, "energy_above_hull_meV_per_atom": 86, "cohesive_energy_eV_per_atom": 5.46, "band_gap_eV": 0.0, "states_at_fermi_level_per_eV_per_atom": 0.27, "unenhanced_sommerfeld_coefficient_mJ_per_K2_per_mol_of_atoms": 0.63, "density_g_per_cm3": 4.75, "volume_Å3_per_atom": 18.44, "magnetic_order": "antiferromagnetic", "kind_of_order_is_decided_in_this_method": true, "net_moment_μB_per_formula_unit": 0.0, "dimensions_of_bonding": 3, "is_polar": false, "nearest_neighbours_Å": {"Ni–S": 2.38, "Zr–S": 2.55}, "neighbours": {"Ni": "6 S (2 at 2.38 and 4 at 2.48 Å) and 2 Zr at 3.02 Å [NiS₆ octahedron]", "Zr": "6 S at 2.55 to 2.62 Å and 1 Ni at 3.02 Å [ZrS₆ octahedron, angles 84 to 93°]", "S1": "1 Ni at 2.38 Å and 3 Zr (2 at 2.55 and 1 at 2.59 Å)", "S2": "2 Ni at 2.48 Å and 3 Zr (1 at 2.57 and 2 at 2.62 Å)"}, "shortest_distances_of_other_pairs_Å": {"Zr–Zr": 3.56, "Ni–Ni": 3.58}, "lowest_mixture_of_other_formulas": [{"formula": "Ni2Zr3S6", "space_group": "R3", "share_of_atoms": 0.786, "formation_energy_eV_per_atom": -1.502, "structure_is_from": "our own calculations"}, {"formula": "ZrS2", "space_group": "P-3m1", "share_of_atoms": 0.214, "formation_energy_eV_per_atom": -1.793, "structure_is_from": "the Materials Project"}], "energy_above_that_mixture_meV_per_atom": 83}, "notes_on_the_results": {"notes": ["Through its 6 S, Ni shares faces with 2 Zr, edges with 2 Ni, and corners with 12 Zr. Through its 6 S, Zr shares a face with 1 Ni, edges with 6 Zr, and corners with 6 Ni.", "The formation energy is relative to ferromagnetic fcc Ni, ω-Zr (lower in r²SCAN than its usual form) and orthorhombic S₈.", "The crystal lies 86 meV per atom above another structure of this formula, one from the Materials Project in space group Cm. That structure has a formation energy of −1.567 eV per atom and 19.4 Å³ per atom, and is listed with 7 atoms in its primitive cell. On its own mesh of k-points, that structure's gap is 0.2 eV in r²SCAN (a full calculation, which looks between those k-points, may find it up to 1 eV narrower, or closed).", "The relaxed crystal is itself among the listed phases, one built by analogy with a form of NiTi₂S₄.", "It has no gap, as the valence and conduction bands overlap, by at least 0.47 eV."]}, "run_times": {"relaxation_and_ground_state": ["The learned potential PET-OMat, first guess at the structure, which DFT may not use (7 atoms): 10 s on 4 vCPUs (Intel Xeon).", "r²SCAN single point, 2 runs (7 atoms): 14 s (80 k-points, spin-polarised) and 17 s (384 k-points, light settings) on 4 vCPUs (Intel Xeon).", "r²SCAN single point, 14 runs (spin-polarised): from 7 s (7 atoms, 384 k-points, light settings) to 87 s (28 atoms, 100 k-points, light settings) on 16 vCPUs, summing to 5.2 min.", "r²SCAN relaxation, 2 runs (spin-polarised): 20 s (7 atoms, 288 k-points, 6 steps) and 25 s (14 atoms, 225 k-points, 4 steps) on 16 vCPUs (Intel Xeon).", "r²SCAN single point with band energies, 3 runs (14 atoms, 384 k-points, spin-polarised): from 24 s (bands at 239 k-points) to 35 s (bands at 15 k-points) on 16 vCPUs, summing to 89 s.", "Together these used 2.0 vCPU-hours."]}}